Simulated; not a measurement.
{"formula": "In2O3", "space_group": "Ia-3", "property": "a dopant's or impurity's charge states, levels and formation energy", "of": {"defect": "Cl on O's site"}, "series": ["Guests on O's site in In2O3 (Ia-3)", "Cl on O's site in different crystals"], "results": {"r²SCAN": {"method": {"name": "r²SCAN supercell at one k-point, searched from several starting structures in PBEsol, corrected for its size, and set against HSE06's band edges, with the energies of the states that are stable or nearly so from a larger supercell of 160 atoms", "program": "VASP 6.6.1 for the supercells and the alignment of the band edges, and our DFT code for the host's permittivities, gap in HSE06 and competing phases, with our own scripts for the search, the relaxations and the size correction", "known_error": "As it's run here, 16 levels of single donors were 0.12 eV from measured ones on average, or 39% of their mean depth. It gave no value for 4 more, which may be the harder ones. The tests of the method as it's run here weren't blind: the calculation, and our rules for which values count, were refined after results on those cases had been seen, though nothing was fitted to them. With earlier builds and no larger supercell, a blind test missed our pass mark on 20 donors, whose depths were 0.15 eV from measured ones on average (75% of the mean depth). Formation energies were checked only for 8 interstitial 3d metals in Si, and were 0.43 eV (16%) from measured ones on average, and mostly too low.", "formation_energies": "They are VASP's, all lowered by 0.18 eV, which is our DFT code's difference from it on single points at a charge of +1, each with its own elements. That is because VASP's PAW files here are lighter."}, "values": {"host_band_gap_in_HSE06_eV": 2.6, "stable_charges": [1, 0], "further_charges_may_be_stable": true, "transition_levels": [{"charges": "+1/0", "rests_on": "a hydrogen-like model with r²SCAN's band mass", "above_valence_band_eV": 2.58, "below_conduction_band_eV": 0.03, "kind": "shallow donor"}], "formation_energy_with_fermi_level_at_valence_band_top_eV": {"+1": -1.15, "0": 1.43}, "formation_energy_with_fermi_level_in_mid_gap_eV": 0.16, "growth_for_these_energies": {"favours_the_defect": "most", "chemical_potentials_from_elements_at_0_K_eV": {"Cl": -1.86, "O": -3.01}, "in_equilibrium_with": ["solid In₇Cl₉ from the Materials Project", "solid InOCl from the Materials Project"]}}, "bader_charges": {"method": "Bader's partition of r²SCAN's density in our DFT code, on VASP's structures and spins, in units of e. They are usually much smaller than formal charges.", "by_the_cell's_charge": {"+1": {"guest": -0.64, "atom_that_it_replaces": -1.3, "nearest_neighbours": [{"element": "In", "count": 4, "mean_charge": 1.93, "in_the_perfect_crystal": 1.96}, {"element": "O", "count": 2, "mean_charge": -1.3, "in_the_perfect_crystal": -1.3}]}}}, "second_code": {"method": "Our DFT code repeated the stable states in r²SCAN as single points on VASP's structures and spins, with its own PAW files and its own energies of the elements. It then searched each for a lower electronic state, with the spin free and the atoms held. The structures, the band edges, any change in a larger supercell and any hydrogen-like estimate are taken from the first calculation, so those aren't checked.", "formation_energy_from_the_elements_in_mid_gap": {"dft_eV": 1.31, "difference_as_percent": -12.2}, "search_by_charge": {"+1": "It found no state more than 0.05 eV lower."}}}, "HSE06": {"method": {"name": "HSE06 supercell at one k-point, with the atoms relaxed from where r²SCAN left them after a search in PBEsol, and corrected for its size, with r²SCAN's changes of energy in a larger supercell of 160 atoms", "program": "Our DFT code, after the semilocal runs in VASP 6.6.1, with our own scripts for the search, the relaxations and the size correction", "known_error": "As it's run here, 19 levels of single donors were 0.10 eV from measured ones on average, or 32% of their mean depth. It gave no value for 1 more, which may be the harder ones. The tests of the method as it's run here weren't blind: the calculation, and our rules for which values count, were refined after results on those cases had been seen, though nothing was fitted to them. With an earlier build of VASP, no larger supercell and the atoms held, a blind test missed our pass mark on 20 donors, whose depths were 0.13 eV from measured ones on average (59% of the mean depth)."}, "values": {"host_band_gap_eV": 2.61, "stable_charges": [1, 0], "further_charges_may_be_stable": true, "transition_levels": [{"charges": "+1/0", "rests_on": "a hydrogen-like model with r²SCAN's band mass", "above_valence_band_eV": 2.58, "below_conduction_band_eV": 0.03, "kind": "shallow donor"}]}}, "DD-RSH-CAM": {"method": {"name": "DD-RSH-CAM supercell at one k-point, with the atoms relaxed from where r²SCAN left them after a search in PBEsol, and corrected for its size, with r²SCAN's changes of energy in a larger supercell of 160 atoms", "program": "Our DFT code, after the semilocal runs in VASP 6.6.1, with our own scripts for the search, the relaxations and the size correction", "known_error": "As it's run here, 20 levels of single donors were 0.15 eV from measured ones on average, or 50% of their mean depth, and mostly too deep. The tests of the method as it's run here weren't blind: the calculation, and our rules for which values count, were refined after results on those cases had been seen, though nothing was fitted to them. With an earlier build of VASP, no larger supercell and the atoms held, a blind test missed our pass mark on 17 donors, whose depths were 0.19 eV from measured ones on average (79% of the mean depth)."}, "values": {"host_band_gap_eV": 3.68, "stable_charges": [1, 0], "further_charges_may_be_stable": true, "transition_levels": [{"charges": "+1/0", "rests_on": "a hydrogen-like model with r²SCAN's band mass", "above_valence_band_eV": 3.65, "below_conduction_band_eV": 0.03, "kind": "shallow donor"}]}}}, "formation_energy_from_the_elements_in_mid_gap": {"about": "The guest comes from its element at 0 K, and any atom that it replaces returns to its own, so no compound limits their chemical potentials. The Fermi level is in the middle of HSE06's gap, and each method has its own lowest charge there. The elements have r²SCAN's structures and magnetic orders in each method, but for weak moments and moves worth under 0.05 eV, and any change that r²SCAN found in a larger supercell is added in each. Unless it's noted otherwise, the r²SCAN and rev-vdW-DF2 values are VASP's, shifted by our DFT code's difference from it on single points in r²SCAN. The HSE06 value comes from the same code and supercells as its levels, with no dispersion forces. The rev-vdW-DF2 value comes from single points in VASP on r²SCAN's structures and spins, at each charge within 0.5 eV of the lowest in r²SCAN. HSE06's and rev-vdW-DF2's formation energies haven't been checked against measurements.", "r²SCAN": {"program": "VASP, shifted towards our DFT code", "charge": 1, "energy_eV": 1.31}, "HSE06": {"program": "our DFT code", "charge": 1, "energy_eV": 1.26, "by_charge_with_fermi_level_at_valence_band_top_eV": {"+1": -0.05}}, "rev-vdW-DF2": {"program": "VASP, shifted towards our DFT code", "charge": 1, "energy_eV": 1.35}, "agreement": {"on_the_sign": "they agree", "spread_eV": 0.09, "spread_as_percent_of_the_mean_size": 7}}, "explaining_quantities": {"about": "These are for the first supercell, and the charges that came out stable, except those whose energy is only an estimate. Each functional relaxes from the last one's structure, and stops once it's predicted to gain under 8 meV more (16 in r²SCAN, after its first step), so distances may be a few hundredths of an Å off its own minimum, or still the last one's. One k-point can split bonds that should be equal, by as much as 6% for a soft centre in a narrow gap, and so a splitting of that size doesn't show a real distortion. A guest's move off its site may be false too. Orbitals are Kohn–Sham ones at the supercell's one k-point, which misses the band edges, and count from that functional's own valence-band top with no correction for the cell's charge, so they aren't transition levels. The nearest atoms needn't all be bonded.", "host_band_edges_on_r²SCAN's_structure_with_the_mean_potentials_aligned": {"r²SCAN": {"valence_band_top_eV": 0.0, "conduction_band_bottom_eV": 1.66}, "HSE06": {"valence_band_top_eV": -0.75, "conduction_band_bottom_eV": 1.85}}, "host_static_permittivity_in_r²SCAN_principal_values": [10.5, 10.5, 10.5], "r²SCAN": {"moments_and_shares": "within VASP's atomic spheres", "nearest_atoms_of_the_replaced_atom_Å": {"In": [2.14, 2.18, 2.21, 2.23]}, "by_charge": {"+1": {"nearest_atoms_Å": {"In": [2.4, 2.49, 2.52, 2.64], "O": [2.74, 2.83, 2.93, 2.97]}, "guest_off_its_site_Å": 0.32, "largest_move_of_a_host_atom_Å": 0.35, "the_cell's_moment_μB": 0, "highest_filled_orbital": {"eV": -0.06, "percent_on_the_guest": 1}, "lowest_empty_orbital": {"eV": 2.55, "percent_on_the_guest": 1}}}}, "HSE06": {"moments_and_shares": "Hirshfeld's and Voronoi's, in our DFT code", "nearest_atoms_of_the_replaced_atom_Å": {"In": [2.14, 2.18, 2.21, 2.23]}, "by_charge": {"+1": {"nearest_atoms_Å": {"In": [2.4, 2.49, 2.52, 2.64], "O": [2.75, 2.82, 2.92, 2.96]}, "guest_off_its_site_Å": 0.32, "largest_move_of_a_host_atom_Å": 0.36, "the_cell's_moment_μB": 0, "highest_filled_orbital": {"eV": -0.07, "percent_on_the_guest": 2}, "lowest_empty_orbital": {"eV": 3.5, "percent_on_the_guest": 1}}}}, "DD-RSH-CAM": {"moments_and_shares": "Hirshfeld's and Voronoi's, in our DFT code", "nearest_atoms_of_the_replaced_atom_Å": {"In": [2.14, 2.18, 2.21, 2.22]}, "by_charge": {"+1": {"nearest_atoms_Å": {"In": [2.4, 2.49, 2.52, 2.64], "O": [2.76, 2.82, 2.91, 2.96]}, "guest_off_its_site_Å": 0.31, "largest_move_of_a_host_atom_Å": 0.36, "the_cell's_moment_μB": 0, "highest_filled_orbital": {"eV": -0.06, "percent_on_the_guest": 2}, "lowest_empty_orbital": {"eV": 4.6, "percent_on_the_guest": 1}}}}}, "structure": {"host": {"relaxed_in": "r²SCAN", "relaxed_by": "our DFT code", "cell": {"a": 10.157}, "sites": [["In", "8a", 0, 0, 0], ["In", "24d", 0.2839, 0, 0.25], ["O", "48e", 0.0954, 0.1401, 0.6322]], "starting_structure": "a measured one from the Crystallography Open Database"}, "defect_in_r²SCAN": {"supercell_vectors_Å": [[0.0, 0.0, -10.157], [0.0, 10.157, 0.0], [10.157, 0.0, 0.0]], "the_16_nearest_atoms_from_the_guest_by_charge_Å": {"+1": [["In", -0.94, 1.04, 1.94], ["In", -0.8, -1.87, -1.43], ["In", 1.97, 0.62, -1.45], ["In", 1.47, -1.72, 1.36], ["O", -1.81, 2.05, 0.22], ["O", 0.6, -0.71, -2.67], ["O", 0.61, -0.31, 2.85], ["O", 2.89, -0.68, 0.15], ["O", 0.63, -2.97, -0.26], ["O", 0.64, 2.08, -2.21], ["O", -2.21, -0.38, -2.21], ["O", -2.16, -0.66, 2.46], ["O", -2.13, -2.62, 0.16], ["O", 2.87, 2.09, -0.26], ["O", 0.52, 2.51, 2.5], ["In", -0.81, 0.86, -3.42]]}}}, "notes": {"on all the methods": ["Charges from +1 to −1 were calculated, in a supercell of 80 atoms whose images lie 10.2 Å apart. There, at one mean-value k-point, away from Γ, VASP relaxed 18 defect structures with PBEsol, and then, with r²SCAN, the best at each charge that the defect held. A relaxation stops, often at its first step in the second functional, once it is predicted to gain under 4 meV more in the first or 8 meV in the second (16 after its first step), and that gain is counted. One that runs out of steps may have up to 50 meV left. The size correction (after Kumagai and Oba) uses a static permittivity of 10.5. Of the structures in PBEsol, 4 began from random distortions, at a charge of +1. Where PBEsol left other forms near the best there, the lowest few were relaxed in r²SCAN too. That stage found no clearly lower state that is counted.", "At a charge of −1 the extra electrons spread widely from each of the search's usual starting structures that settled in PBEsol, whose conduction band lies too low. So four distorted starting structures were relaxed again at a k-point where that band lies 1.64 eV higher. None gave a settled structure with those electrons localised in the gap. A DX centre isn't ruled out.", "Only the nearest neighbours are listed, so longer bonds may be left out.", "Every value leaves out spin–orbit coupling, which in r²SCAN hardly changes the host's gap.", "The host was relaxed with its symmetry kept. On a coarser k-mesh that both codes took, VASP's gap with the supercell's PAW files differs from our DFT code's in HSE06 by +0.003 eV (+0.1%), and in DD-RSH-CAM by −0.003 eV (−0.1%).", "DD-RSH-CAM's share of exact exchange comes from the electronic permittivity in r²SCAN, and wasn't made self-consistent. Fitted to the screening in the random-phase approximation on r²SCAN's bands, its inverse range is 1.40 Å⁻¹.", "The search can still miss a lower structure. In 91 settled defects of a random sample, twelve further random starting structures at each charge that they held lowered the least energy at some Fermi level by over 0.1 eV in 11, in r²SCAN's first supercell. The median of those falls was 0.4 eV (17% of the gap), and the largest 1.9 eV. Counting unstable charges too, 27 of 424 states fell by over 0.1 eV. This record's values include no such further random structures.", "To scale any error here, 0.1 eV is 3.8% of this crystal's gap in HSE06. The tests and other runs of ours that the methods' notes cite mostly used earlier builds of the programs."], "on r²SCAN": ["Aligned by the mean electrostatic potential, HSE06's valence-band top lies 0.75 eV below r²SCAN's, and its conduction-band bottom 0.19 eV above r²SCAN's, whose gap is 1.66 eV with the supercell's settings. Unless it is said below, a deep level stays put while those edges move, so its depth changes by that edge's shift.", "With r²SCAN, VASP also relaxed the states that are stable or nearly so in a larger supercell, of 160 atoms whose images lie 14.4 Å apart, and corrected them likewise. That changed their energies by −0.01 eV at +1. The results include those changes, while the structures are the first cell's. Any other charge takes the change of the nearest one that was repeated. Counting from the valence-band top, the first cell alone gave (+1/0) shallow, about 0.026 eV from the conduction-band bottom by a hydrogen-like model.", "The level (+1/0) is shallow: no deeper state of its electron was found by a search that began in PBEsol, and a hydrogen-like model with a calculated band mass of 0.21 free-electron masses binds it by roughly 0.026 eV.", "At a charge of +1, it has 4 In at 2.40 to 2.64 Å and 2 O at 2.74 to 2.83 Å, where O had 4 In at 2.14 to 2.23 Å and 1 O at 2.83 Å, and lies 0.3 Å off the site.", "Cl₂ and O₂ are taken as no richer than at 1000 K and 1 bar, and all else is at 0 K. With the Fermi level less than 1.15 eV above the valence-band top its energy is below zero, so it would form until it had pushed the Fermi level back.", "The supercell's shape and volume were held, and the strain around this Cl reaches its images, so the formation energies may be too high or too low.", "HSE06 often makes so wide a gap too narrow, by a few tenths of an eV or, in the widest, by over 2 eV, so levels may lie further from one edge or both than is given, and one just inside the true gap may be missed. The edges' error also passes into the formation energies of charged states, and of those with a shallow or localised carrier.", "The chemical potentials rest on energies at 0 K in r²SCAN, by our DFT code, of the elements, the host and any competing phases, each relaxed within its symmetry and searched for lower magnetic states in small cells. Those phases were picked from lists of known and predicted crystals by earlier calculations and learned potentials' estimates, so one may have been missed. Unmeasured cells that seem to be only the host with a little of the guest weren't counted."], "on HSE06": ["Our DFT code then relaxed the perfect cell and two of the defect's structures in HSE06, on the same lattice. The perfect cell's atoms hardly moved. The valence-band top and the gap of 2.61 eV are HSE06's by our DFT code for the crystal's own cell, whose atoms were relaxed likewise, but on a k-mesh and with its symmetry kept. That hardly changed the gap.", "At each structure's end our DFT code searched for a lower electronic state, with the net spin free. The atoms were held in that search, so it can miss a state that is lower only once they have moved. For the states that count it found none more than 0.03 eV lower.", "With r²SCAN, VASP also relaxed the states that are stable or nearly so in a larger supercell, of 160 atoms whose images lie 14.4 Å apart, and corrected them likewise. That changed their energies by −0.01 eV at +1. HSE06 wasn't run in that cell, and its energies at those charges are given the same changes. Any other charge takes the change of the nearest one that was repeated.", "As the Fermi level rises through the gap, the defect's charge goes from +1 to 0. (+1/0) is shallow: no deeper state of its electron was found, and a hydrogen-like model with a calculated band mass of 0.21 free-electron masses binds it by roughly 0.026 eV. No negative state was found to be stable in the gap.", "Counting from the valence-band top, the study from r²SCAN's energies, in the same gap, has (+1/0) shallow, about 0.026 eV from the conduction-band bottom by a hydrogen-like model.", "At a charge of +1, it has 4 In at 2.40 to 2.64 Å and 3 O at 2.75 to 2.92 Å, where O had 4 In at 2.14 to 2.23 Å and 2 O at 2.81 Å, and lies 0.3 Å off the site.", "In HSE06 some of the charge is in a band at a charge of 0, so that state is left out.", "The defect's own relaxation in HSE06 gained 0.01 eV at +1.", "These further numbers aren't settled. A state at a charge of 0 isn't counted, since some of the charge is in a band. If it is counted, then by HSE06's own states, at +1 and 0, (+1/0) lies 0.64 eV inside the conduction band. The energy of so spread an electron depends on the cell. At its one k-point, the perfect crystal's lowest empty level lies 0.93 eV above the conduction-band bottom, and the electron gains up to 0.12 eV by exchange with itself.", "A shallow level's depth isn't the hybrid's own, since the model takes the mass and permittivity that the study in r²SCAN used. HSE06 often makes so wide a gap too narrow, by a few tenths of an eV or, in the widest, by over 2 eV, so levels may lie further from one edge or both than is given, and one just inside the true gap may be missed."], "on DD-RSH-CAM": ["Our DFT code then relaxed the perfect cell and two of the defect's structures in DD-RSH-CAM, on the same lattice. The perfect cell's atoms moved by up to 0.01 Å, which gained 0.03 eV, and the defect's structures were given the same moves beforehand. The valence-band top and the gap of 3.68 eV are DD-RSH-CAM's by our DFT code for the crystal's own cell, whose atoms were relaxed likewise, but on a k-mesh and with its symmetry kept. That hardly changed the gap. DD-RSH-CAM's share of exact exchange falls from 100% at short range to 23% at long range, which is the inverse of the crystal's electronic permittivity, and is half way between at 0.3 Å.", "At each structure's end our DFT code searched for a lower electronic state, with the net spin free. The atoms were held in that search, so it can miss a state that is lower only once they have moved. For the states that count it found none more than 0.03 eV lower.", "With r²SCAN, VASP also relaxed the states that are stable or nearly so in a larger supercell, of 160 atoms whose images lie 14.4 Å apart, and corrected them likewise. That changed their energies by −0.01 eV at +1. DD-RSH-CAM wasn't run in that cell, and its energies at those charges are given the same changes. Any other charge takes the change of the nearest one that was repeated.", "As the Fermi level rises through the gap, the defect's charge goes from +1 to 0. (+1/0) is shallow: no deeper state of its electron was found, and a hydrogen-like model with a calculated band mass of 0.21 free-electron masses binds it by roughly 0.026 eV. No negative state was found to be stable in the gap.", "Counting from the valence-band top, the study from r²SCAN's energies, in HSE06's gap of 2.6 eV, has (+1/0) shallow, about 0.026 eV from the conduction-band bottom by a hydrogen-like model.", "At a charge of +1, it has 4 In at 2.40 to 2.64 Å and 3 O at 2.76 to 2.91 Å, where O had 4 In at 2.14 to 2.22 Å and 2 O at 2.79 to 2.82 Å, and lies 0.3 Å off the site.", "In DD-RSH-CAM some of the charge is in a band at a charge of 0, so that state is left out.", "The defect's own relaxation in DD-RSH-CAM gained 0.02 eV at +1.", "These further numbers aren't settled. A state at a charge of 0 isn't counted, since some of the charge is in a band. If it is counted, then by DD-RSH-CAM's own states, at +1 and 0, (+1/0) lies 0.39 eV inside the conduction band. The energy of so spread an electron depends on the cell. At its one k-point, the perfect crystal's lowest empty level lies 0.96 eV above the conduction-band bottom, and the electron gains up to 0.41 eV by exchange with itself.", "A shallow level's depth isn't the hybrid's own, since the model takes the mass and permittivity that the study in r²SCAN used. In our tests on oxides of Zn, Cd or main-group metals, DD-RSH-CAM's gap was usually wider than the measured one, in nine of them by 0.7 eV on average. So this gap may be too wide, and levels may lie nearer one edge or both than is given."]}, "run_times": ["HSE06 single point, with a search for lower states, in our DFT code (80 atoms): 14 s on one H100.", "HSE06 relaxation, with a search for lower states, in our DFT code (80 atoms): 13 s on one H200.", "HSE06 band edges of the host in our DFT code (40 atoms): 54 s on 16 vCPUs (AMD EPYC).", "HSE06 relaxation of the host's own cell in our DFT code (40 atoms): 105 s on 8 vCPUs (AMD EPYC).", "HSE06 band edges of the host in our DFT code (40 atoms): 225 s on 8 vCPUs (Intel Xeon).", "HSE06 relaxation, with a search for lower states, in our DFT code, 2 runs (80 atoms): 387 to 646 s each on 8 vCPUs (AMD EPYC).", "DD-RSH-CAM single point, with a search for lower states, in our DFT code (80 atoms): 454 s on 8 vCPUs (AMD EPYC).", "DD-RSH-CAM relaxation, with a search for lower states, in our DFT code, 3 runs (80 atoms): 398 to 1,188 s each on 8 vCPUs (AMD EPYC).", "DD-RSH-CAM band edges of the host in our DFT code (40 atoms): 102 s on 16 vCPUs (AMD EPYC).", "DD-RSH-CAM relaxation of the host's own cell in our DFT code (40 atoms): 226 s on 8 vCPUs (Intel Xeon).", "DD-RSH-CAM band edges of the host in our DFT code (40 atoms): 318 s on 8 vCPUs (AMD EPYC).", "HSE06 single point of a reference in our DFT code, 2 runs (2 atoms): 6 to 10 s each on 8 vCPUs (AMD EPYC).", "r²SCAN single point, with a search for lower states, in our DFT code, 2 runs (80 atoms): 42 to 71 s each on 8 vCPUs (AMD EPYC, Intel Xeon).", "r²SCAN single point of a reference in our DFT code, 2 runs (2 atoms): 4 to 9 s each on 8 vCPUs (AMD EPYC)."]}